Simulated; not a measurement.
{"formula": "CaY2Te4", "space_group": "P2/m", "property": "Seebeck coefficient against doping and temperature", "of": {"carriers": "holes"}, "method": {"name": "Boltzmann equation at a constant relaxation time, on HSE06's bands with spin–orbit coupling, as our own script fitted them to its levels and r²SCAN's", "program": "The DFT code and BoltzTraP2 26.3.1", "known_error": "In our tests on 16 doped crystals with gaps under 1 eV in r²SCAN, it missed 66 measured coefficients by 20 μV/K in the median, and nine in ten by under 70."}, "notes": ["BoltzTraP2 interpolated the bands from 289 k-points that symmetry leaves distinct, and misses further points near the edges by about 1 meV.", "Each mass is that of one parabolic band with as many holes and the same conductivity or Seebeck coefficient. Those are of the holes alone, and count the undoped crystal's own among them.", "The values without an axis are for grains of all orientations side by side. In so low a symmetry the axes are the conductivity's principal ones, which are found anew at each doping and temperature.", "While one sign of carrier conducts, the coefficient depends on how the relaxation time changes with energy, and not on its length. The second set of values has scattering in proportion to the density of states, which in doped crystals missed measurements by more, nearly always falling short, and sometimes had the wrong sign.", "Doping only moves the Fermi level in the static crystal's bands, which is crude at 10²¹ per cm³. Phonon drag and polarons are left out, and whether the crystal can be so doped or so heated isn't calculated.", "The remaining notes are on the crystal's structure and ground state.", "Without spin–orbit coupling, a narrow gap in r²SCAN+rVV10 of a compound of Sb, Te, Hg or Tl can be too wide as well as too narrow.", "With spin–orbit coupling a gap in r²SCAN+rVV10 is usually too narrow, so it needn't be nearer the real one than the gap without."], "caution": "Some of these results are doubtful; see the notes after them.", "structure": {"cell": {"a": 7.498, "b": 4.386, "c": 7.654, "beta": 108.14}, "sites": [["Ca", "1a", 0, 0, 0], ["Y", "1f", 0, 0.5, 0.5], ["Y", "1g", 0.5, 0, 0.5], ["Te", "2m", 0.2474, 0, 0.7409], ["Te", "2n", 0.2597, 0.5, 0.2526]], "relaxed_in": "r²SCAN+rVV10", "starting_structure": "a calculated one from the Materials Project"}, "values": {"net_doping_per_cm3": [1e+18, 1e+19, 1e+20, 1e+21], "seebeck_coefficient_microvolt_per_K": {"300 K": [370, 190, 87, 23], "600 K": [501, 310, 154, 46], "900 K": [518, 381, 204, 67]}, "seebeck_coefficient_with_scattering_by_density_of_states_microvolt_per_K": {"300 K": [294, 117, 33, 4], "600 K": [403, 213, 74, 9], "900 K": [439, 281, 116, 16]}, "seebeck_coefficient_by_axis_microvolt_per_K": {"best conducting": {"300 K": [366, 186, 84, 27], "600 K": [497, 306, 154, 54], "900 K": [510, 382, 208, 78]}, "second": {"300 K": [365, 185, 83, 21], "600 K": [494, 303, 150, 41], "900 K": [530, 375, 199, 58]}, "third": {"300 K": [390, 213, 97, 19], "600 K": [524, 331, 160, 39], "900 K": [514, 390, 204, 57]}}, "conductivity_over_relaxation_time_1e18_per_ohm_m_s": {"300 K": [0.072, 0.67, 5.3, 37], "600 K": [0.058, 0.57, 5.1, 36], "900 K": [0.055, 0.51, 4.7, 34]}, "conductivity_over_relaxation_time_by_axis_1e18_per_ohm_m_s": {"best conducting": {"300 K": [0.091, 0.84, 6.2, 47], "600 K": [0.071, 0.69, 6.0, 46], "900 K": [0.067, 0.61, 5.7, 44]}, "second": {"300 K": [0.088, 0.81, 5.9, 40], "600 K": [0.068, 0.66, 5.7, 38], "900 K": [0.061, 0.57, 5.2, 35]}, "third": {"300 K": [0.036, 0.36, 3.7, 24], "600 K": [0.036, 0.36, 3.6, 23], "900 K": [0.037, 0.34, 3.3, 22]}}, "undoped_seebeck_coefficient_microvolt_per_K": {"600 K": -121, "900 K": -122}, "undoped_seebeck_coefficient_with_scattering_by_density_of_states_microvolt_per_K": {"600 K": 77, "900 K": 11}, "undoped_seebeck_coefficient_by_axis_microvolt_per_K": {"best conducting": {"600 K": -210, "900 K": -173}, "second": {"600 K": -215, "900 K": -187}, "third": {"600 K": 302, "900 K": 103}}, "undoped_conductivity_over_relaxation_time_1e18_per_ohm_m_s": {"600 K": 0.00056, "900 K": 0.021}, "undoped_conductivity_over_relaxation_time_by_axis_1e18_per_ohm_m_s": {"best conducting": {"600 K": 0.00076, "900 K": 0.028}, "second": {"600 K": 0.00061, "900 K": 0.022}, "third": {"600 K": 0.0003, "900 K": 0.013}}, "undoped_carriers_of_each_sign_per_cm3": {"600 K": 4300000000000000.0, "900 K": 1.8e+17}, "fermi_level_below_the_valence_band_top_eV": {"300 K": [-0.04, 0.03, 0.15, 0.45], "600 K": [-0.16, -0.03, 0.13, 0.44], "900 K": [-0.3, -0.12, 0.08, 0.43]}, "conductivity_mass_in_electron_masses": {"300 K": [0.39, 0.42, 0.53, 0.76], "600 K": [0.48, 0.49, 0.55, 0.79], "900 K": [0.55, 0.56, 0.6, 0.84]}, "seebeck_mass_in_electron_masses": {"300 K": [0.38, 0.41, 0.66, 0.78], "600 K": [0.53, 0.55, 0.68, 0.77], "900 K": [0.64, 0.65, 0.71, 0.76]}, "highest_power_factor_over_relaxation_time_1e10_W_per_m_K2_s": {"300 K": 4.1, "600 K": 13, "900 K": 23}, "doping_at_that_power_factor_per_cm3": {"300 K": 2e+20, "600 K": 2e+20, "900 K": 3e+20}, "seebeck_coefficient_at_that_power_factor_microvolt_per_K": {"300 K": 73, "600 K": 111, "900 K": 136}, "with_a_coefficient_of_at_least_100_microvolt_per_K": {"highest_power_factor_over_relaxation_time_1e10_W_per_m_K2_s": {"300 K": 3.6}, "doping_at_that_power_factor_per_cm3": {"300 K": 7e+19}, "seebeck_coefficient_at_that_power_factor_microvolt_per_K": {"300 K": 100}}, "gap_of_these_bands_eV": 0.9}, "ground_state": {"method": "r²SCAN+rVV10", "program": "dft", "energy_above_hull_meV_per_atom": 13, "magnetic_order": "none"}, "notes_on_the_results": {"notes": ["The bands are r²SCAN's, corrected by a fit to HSE06's own levels at 50 k-points. Near the edges the fit misses a point that is left out of it by about 1 meV, on average.", "The bands have a gap of 0.90 eV, against a gap of 0.62 eV in r²SCAN with spin–orbit coupling. HSE06 was made self-consistent on a thin k-mesh, which can widen a narrow gap by about 0.05 eV.", "Within 0.3 eV of their top, the valence bands have maxima at Γ (one valley) and at Γ (one valley, 0.11 eV lower).", "The undoped crystal's own electrons and holes change the coefficient by 10 μV/K or more up to 10¹⁸ per cm³ at 900 K, and the second set's often at heavier doping and lower temperature too. Those values hang on the gap, and on giving electrons and holes the same relaxation time.", "The undoped values hang on the gap, and the coefficient above all on the assumption that electrons and holes have the same relaxation time. At 600 and 900 K the two sets disagree even in its sign, so the bands alone don't settle it. At 600 K they hold only for a perfect crystal, since a real one's defects can outnumber so few carriers. At 300 K the gap is too wide for the sums to give them.", "The highest power factor is sought among the dopings of 10¹⁷ to 10²¹ per cm³ that give the coefficient the carriers' own sign, and leave the Fermi level within 0.5 eV of the gap. At 300 K its coefficient is under 100 μV/K in size, so the carriers' own conduction of heat would leave a poor thermoelectric."]}, "run_times": {"this_property": ["r²SCAN single point, 2 runs (7 atoms): 7 s (36 k-points) and 22 s (150 k-points) on 4 vCPUs (Intel Xeon).", "r²SCAN single point with band energies, 2 runs (7 atoms, 96 k-points): 9 s (bands at 5 k-points) and 33 s (bands at 134 k-points) on 4 vCPUs.", "r²SCAN+SOC single point with band energies, 4 runs (7 atoms, 80 k-points): from 10 s (bands at 10 k-points) to 48 s (bands at 145 k-points) on 16 vCPUs (AMD EPYC), summing to 1.9 min.", "Gaussian-process model of a hybrid's correction to the bands, 3 runs: 1 s each on 4 vCPUs (Intel Xeon), summing to 3 s.", "HSE06+SOC single point with band energies, 2 runs (7 atoms, 16 k-points, light settings): 1.9 min (bands at 22 k-points) and 2.2 min (bands at 18 k-points) on 16 vCPUs (AMD EPYC).", "BoltzTraP2, band interpolation and Boltzmann transport (7 atoms, 5 bands, 289 irreducible k-points): 5 s on 4 vCPUs (Intel Xeon).", "BoltzTraP2, band interpolation and search for valleys (7 atoms, 5 bands, 289 irreducible k-points): 3 s on 4 vCPUs (Intel Xeon).", "Together these used 1.7 vCPU-hours."]}}